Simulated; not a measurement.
{"formula": "Na3Sc2SbSe6", "space_group": "C2/m", "property": "band gap", "method": {"name": "HSE06, without phonons or spin–orbit coupling, but for the values that name the coupling", "program": "dft", "known_error": "In our tests on 150 semiconductors to which it gave 1 to 4 eV, HSE06 missed the measured gap by 0.3 eV on average, and was up to about 1 eV too narrow in ionic ones."}, "notes": ["HSE06's band edges were sought on its k-mesh, at points where the ground state's bands lie at or near their edges, and where its own levels pointed to a narrower gap. So a place that symmetry doesn't fix is usually taken from those bands, and is only rough.", "The change that spin–orbit coupling makes to the gap is from HSE06 made self-consistent with it.", "Coordinates of k are in the reciprocal axes of the conventional cell."], "values": {"band_gap_eV": 2.4, "gap_type": "indirect", "valence_top_at": "near k = (0.22, 0.17, 0.19)", "conduction_bottom_at": "zone-boundary point k = (0, 1, 0)", "least_direct_gap_eV": 2.73, "least_direct_gap_at": "near k = (0, 0.5, 0)", "band_gap_with_spin_orbit_eV": 2.38, "least_direct_gap_with_spin_orbit_eV": 2.68}, "structure": {"cell": {"a": 6.943, "b": 12.032, "c": 7.265, "beta": 108.65}, "sites": [["Na", "2a", 0, 0, 0], ["Na", "4g", 0, 0.3381, 0], ["Sc", "4h", 0, 0.1674, 0.5], ["Sb", "2d", 0, 0.5, 0.5], ["Se", "4i", 0.2283, 0, 0.7217], ["Se", "8j", 0.2472, 0.3272, 0.7225]], "relaxed_in": "r²SCAN", "starting_structure": "a calculated one from the Alexandria database"}, "ground_state": {"method": "r²SCAN", "program": "dft", "energy_above_hull_meV_per_atom": 12, "band_gap_eV": 1.9, "band_gap_with_spin_orbit_eV": 1.88, "magnetic_order": "none"}, "run_times": {"this_property": ["HSE06 single point with band energies, 2 runs (12 atoms): 23 s (18 k-points, bands at 3 k-points) and 28 s (36 k-points, bands at 6 k-points) on 16 vCPUs (Intel Xeon).", "HSE06+SOC single point with band energies (12 atoms, 18 k-points, bands at 3 k-points): 2.7 min on 32 vCPUs (Intel Xeon).", "Together these used 1.7 vCPU-hours."]}}